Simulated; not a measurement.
{"formula": "Ca5SnSe6", "space_group": "C2/m", "property": "band gap", "method": {"name": "HSE06, without phonons or spin–orbit coupling, but for the values that name the coupling", "program": "dft", "known_error": "In our tests on 150 semiconductors to which it gave 1 to 4 eV, HSE06 missed the measured gap by 0.3 eV on average, and was up to about 1 eV too narrow in ionic ones."}, "notes": ["HSE06's band edges were sought on its k-mesh, at points where the ground state's bands lie at or near their edges, and where its own levels pointed to a narrower gap. So a place that symmetry doesn't fix is usually taken from those bands, and is only rough.", "The change that spin–orbit coupling makes to the gap is from HSE06 made self-consistent with it.", "Coordinates of k are in the reciprocal axes of the conventional cell."], "structure": {"cell": {"a": 7.272, "b": 12.596, "c": 7.268, "beta": 109.49}, "sites": [["Ca", "2a", 0, 0, 0], ["Ca", "4g", 0, 0.3353, 0], ["Ca", "4h", 0, 0.1672, 0.5], ["Sn", "2d", 0, 0.5, 0.5], ["Se", "4i", 0.2464, 0, 0.7521], ["Se", "8j", 0.2471, 0.1687, 0.2476]], "relaxed_in": "r²SCAN+rVV10", "starting_structure": "a calculated one from the Alexandria database"}, "values": {"band_gap_eV": 2.54, "gap_type": "indirect", "valence_top_at": "near k = (0.22, 0, 0.31)", "conduction_bottom_at": "zone-boundary point k = (0, 1, 0)", "least_direct_gap_eV": 2.89, "least_direct_gap_at": "zone-boundary point k = (0, 1, 0)", "band_gap_with_spin_orbit_eV": 2.53, "least_direct_gap_with_spin_orbit_eV": 2.87}, "ground_state": {"method": "r²SCAN+rVV10", "program": "dft", "energy_above_hull_meV_per_atom": 26, "band_gap_eV": 2.11, "band_gap_with_spin_orbit_eV": 2.1, "magnetic_order": "none"}, "run_times": {"this_property": ["HSE06 single point with band energies, 2 runs (12 atoms): 19 s (18 k-points, bands at 2 k-points) and 35 s (36 k-points, bands at 5 k-points) on 16 vCPUs (AMD EPYC).", "HSE06+SOC single point with band energies (12 atoms, 18 k-points, bands at 2 k-points): 69 s on 32 vCPUs (AMD EPYC).", "Together these used 51 vCPU-minutes."]}}